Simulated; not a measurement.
{"formula": "NaUO2(BO3)", "space_group": "Pbcm", "property": "electric field gradients and quadrupole couplings", "method": {"name": "r²SCAN", "program": "dft", "known_error": "In our tests on 74 crystals, 83 quadrupole couplings of various elements lay typically 10% from the measured ones, and within 25% four times in five, though small ones can be far off."}, "notes": ["The gradients are for atoms at rest. Vzz is the tensor's principal value of largest size. A coupling is the size of eQVzz/h, for the isotope's tabulated quadrupole moment Q (Stone, IAEA, INDC(NDS)-0833, 2021). A site's number counts its element's sites in the structure's order. The gradients are calculated with harder PAW data than usual, which can change the gradients at elements other than U by about a tenth.", "Spin–orbit coupling is left out, which can move the gradients at and beside U. In our tests it moved some heavy elements' by next to nothing, and Bi's in Bi₂Se₃ by over half.", "The remaining notes are on the crystal's structure and ground state.", "Where empty 5f levels set the gap, that in r²SCAN can be far narrower than a hybrid functional's, and we haven't tested it against measurement.", "With spin–orbit coupling a gap in r²SCAN is usually too narrow, so it needn't be nearer the real one than the gap without."], "caution": "Some of these results are doubtful; see the notes after them.", "structure": {"cell": {"a": 5.819, "b": 10.651, "c": 6.869}, "sites": [["Na", "4c", 0.1064, 0.25, 0], ["U", "4d", 0.4, 0.5662, 0.25], ["B", "4d", 0.2964, 0.8513, 0.25], ["O", "4d", 0.16, 0.4576, 0.25], ["O", "4d", 0.1773, 0.741, 0.25], ["O", "4d", 0.3525, 0.1724, 0.25], ["O", "8e", 0.3666, 0.5887, 0.5826]], "relaxed_in": "r²SCAN", "starting_structure": "a measured one from the Crystallography Open Database"}, "values": {"sites": {"Na": {"Vzz_1e21_V_per_m2": 1.62, "asymmetry": 0.39, "isotope": "23Na", "quadrupole_coupling_size_MHz": 4.08, "highest_NQR_line_MHz": 2.09}, "U": {"Vzz_1e21_V_per_m2": 94.2, "asymmetry": 0.08, "Vzz_axis": "towards a neighbouring O"}, "B": {"Vzz_1e21_V_per_m2": 3.03, "asymmetry": 0.17, "isotope": "11B", "quadrupole_coupling_size_MHz": 2.98, "highest_NQR_line_MHz": 1.5}, "O1": {"Vzz_1e21_V_per_m2": 1.51, "asymmetry": 0.05, "isotope": "17O", "quadrupole_coupling_size_MHz": 0.933, "highest_NQR_line_MHz": 0.28}, "O2": {"Vzz_1e21_V_per_m2": 4.46, "asymmetry": 0.99, "isotope": "17O", "quadrupole_coupling_size_MHz": 2.76, "highest_NQR_line_MHz": 0.731}, "O3": {"Vzz_1e21_V_per_m2": 1.27, "asymmetry": 0.01, "isotope": "17O", "quadrupole_coupling_size_MHz": 0.788, "highest_NQR_line_MHz": 0.237}, "O4": {"Vzz_1e21_V_per_m2": 4.98, "asymmetry": 0.34, "isotope": "17O", "quadrupole_coupling_size_MHz": 3.08, "highest_NQR_line_MHz": 0.904}}}, "ground_state": {"method": "r²SCAN", "program": "dft", "energy_above_hull_meV_per_atom": 0, "magnetic_order": "none"}, "notes_on_the_results": {"notes": ["Among the atoms of U, Vzz lies along 2 different directions.", "Where the asymmetry is near 1, Vzz's sign and axis say little."]}, "run_times": {"this_property": ["r²SCAN single point with electric field gradients (32 atoms, 96 k-points, 800 eV cutoff): 36 s on 16 vCPUs (AMD EPYC)."]}}